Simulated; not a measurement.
{"title": "H(g) + Cl* → HCl(g), at a surface Ge atom next to Ge on Cl-covered Si(001)-2×1", "sort": "abstraction by a radical", "process": "epitaxy on Si from the vapour, or its doping, pretreatment or contamination", "equation": "H(g) + Cl* → HCl(g)", "surface": "Cl-covered Si(001)-2×1: rows of dimers, eight to a cell. Each dangling bond bears Cl. The site is the two atoms of one dimer (Ge and Ge), which each bear Cl. The step takes place at the first of those two atoms. In the equation, * marks a group on the surface.", "molecules": ["atomic hydrogen"], "series": [{"series": "abstraction by a radical, as the site's atoms change (reaction: H(g) + Cl* → HCl(g); crystal: Si; face: (001)-2×1; cover of the other sites: Cl)", "what_changes": "the site's atoms", "here": "at a surface Ge atom next to Ge"}, {"series": "abstraction by a radical, as the reaction changes (crystal: Si; face: (001)-2×1; cover of the other sites: Cl; at a surface Ge atom next to Ge)", "what_changes": "the reaction", "here": "H(g) + Cl* → HCl(g)"}], "method": {"slab": "The slab has 7 atomic layers, and was built at the bulk's r²SCAN+rVV10 lattice constants. Its lowest two layers are held, as is the underside's ending of H. The top's reconstruction and cover were chosen, and weren't tested against others. For this record DFT relaxed all but the 64 held atoms of the slab's 160 (Ge₂Si₁₁₀H₃₂Cl₁₆), in a periodic cell of 15.37 by 15.37 Å at 90° (2.36 nm²) that is 27.5 Å high.", "dft": "Plane-wave PAW DFT in our DFT code, with a cutoff of 510 eV (around which the plane waves fade out), the single k-point (0.25, 0.25), Gaussian smearing of 0.02 eV and a dipole correction. Each gas is one molecule in a box, at the same cutoff. Structures were converged on r²SCAN+rVV10's own forces, to 0.03 eV/Å unless a doubt says otherwise, by our optimiser, in which a learned potential only chooses the next point. Each energy is then a single point with a search for lower electronic states, magnetic ones included. The values in HSE06-D3(BJ), rev-vdW-DF2 and RPBE are such single points on r²SCAN+rVV10's structures, and not those methods' own minima or saddles. RPBE has no dispersion term, so can put a state that dispersion binds, as it does a large adsorbed molecule, far too high.", "search": "Paths were searched with the potential PET-MAD (PET-MAD-S 1.6, learned from r²SCAN without spin), with D3(BJ) added. From 1 choice of reacting atoms it relaxed 101 poses with the bonds half made, tried to climb from 7 of them to saddles, and drove the bonds from 10 other starts, and found 12 paths, repeats included. 3 of the lowest paths were then tried in DFT. The record gives one that runs downhill from the gas if there is one, and otherwise the lowest, preferring those without side reactions. Each saddle has a negative curvature in DFT, and was followed down on both sides. A lower path, or another reaction altogether, may exist. Any barrier between the gas and the path's start wasn't searched for in DFT.", "clusters": "A value “on a cluster” is the slab's in HSE06-D3(BJ), plus the named method's less HSE06-D3(BJ)'s on H10ClGe2Si2, which is cut from each structure around the reacting atoms, with H on its 9 cut bonds. A gas is its own cluster. Those runs are our DFT code's, all-electron and scalar-relativistic, with the functionals in x2c-TZVPPall with added diffuse functions, and with no counterpoise correction. CCSD(T) is on restricted Hartree–Fock orbitals, with a frozen core and frozen natural orbitals, in x2c-TZVPPall, and MP2 adds the step to x2c-QZVPPall with diffuse functions, without extrapolating. Whatever the cluster leaves out, such as most of a molecule's binding by dispersion, stays the hybrid's. As a test of the cut, the change from r²SCAN+rVV10 to HSE06-D3(BJ) in the reaction energy differs by 0.00 eV between cluster and slab, or 0% of that value.", "zero_point_terms": "They are harmonic, from the vibrations of 6 atoms at and around the reacting bonds, with all the others held. Each is for r²SCAN+rVV10's own states, and needn't suit a method whose value is between others.", "warnings": "The optimiser's points go through the program's interface for dynamics, which can warn of a trajectory's energy whenever the search jumps to an unrelated structure. A real change of electronic state at a given structure shows against its single point, and is then listed as a doubt."}, "known_errors": ["This sort of step missed our check against measurements. Against 3 measured activation energies for an H atom to take hydrogen from silicon or diamond, with zero-point terms added and the lowest of our mechanisms for each, r²SCAN+rVV10 was off by 0.15 eV on average (131% of their mean size), and too low in each. Most of that error is diamond's, as silicon has almost no barrier.", "In 94 random steps of this kind, a second search with two to four times the tries found a path more than 0.1 eV lower, or one with no barrier, in 6, where barriers averaged 1.0 eV. Six slower ones hadn't ended, and neither search can find a mechanism that wasn't among its routes.", "On our structures, mostly of non-metals, VASP's single points repeated 133 of r²SCAN+rVV10's barriers to 0.008 eV on average (1% of their mean size), and 159 reaction energies to 0.012 eV (1%). A finer k-mesh moved such values by under 0.01 eV on average (under 1%), and by 0.17 eV at most.", "Energies are electronic ones, extrapolated to no smearing, with no zero-point, thermal or entropy terms and no spin–orbit coupling. They hold for this slab and coverage, and the slab's size wasn't varied for this case."], "reacting_bonds": {"site_and_mechanism": "the radical bonds to the Cl atom", "bonds_to_form": ["H161–Cl159"], "bonds_to_break": ["Ge11–Cl159"]}, "outcome": "One saddle was found on the path. The path's largest rise is from the path's end to the products apart.", "values": [{"quantity": "barrier", "definition": "The energy of the saddle less that of intermediate 1.", "eV": {"r²SCAN+rVV10": 0.07, "CCSD(T) on a cluster": 0.24, "HSE06-D3(BJ)": 0.15, "rev-vdW-DF2": 0.02, "RPBE": 0.05, "ωB97M-V on a cluster": 0.25}, "agreement": "The slab's 3 methods with dispersion span 0.13 eV.", "zero_point_term_to_add_eV": {"r²SCAN+rVV10": -0.02}}, {"quantity": "saddle's energy from the gas", "definition": "The energy of the saddle less that of the reactants apart. It's negative where the saddle lies below the gas's level.", "eV": {"r²SCAN+rVV10": 0.0, "CCSD(T) on a cluster": 0.22, "HSE06-D3(BJ)": 0.13, "rev-vdW-DF2": -0.05, "RPBE": 0.13, "ωB97M-V on a cluster": 0.26}, "agreement": "The slab's 3 methods with dispersion disagree on the sign, and span 0.18 eV.", "zero_point_term_to_add_eV": {"r²SCAN+rVV10": 0.02}}, {"quantity": "reverse barrier", "definition": "The energy of the saddle less that of the path's end.", "eV": {"r²SCAN+rVV10": 1.17, "CCSD(T) on a cluster": 1.39, "HSE06-D3(BJ)": 1.26, "rev-vdW-DF2": 1.28, "RPBE": 1.38, "ωB97M-V on a cluster": 1.44}, "agreement": "The slab's 3 methods with dispersion span 0.11 eV, or 9% of r²SCAN+rVV10's value.", "zero_point_term_to_add_eV": {"r²SCAN+rVV10": -0.17}}, {"quantity": "largest rise", "definition": "Each method's own largest rise from one state to a later one, between the reactants and the products, among the states that it calculated. In r²SCAN+rVV10 it's from the path's end to the products apart.", "eV": {"r²SCAN+rVV10": 0.27, "CCSD(T) on a cluster": 0.26, "HSE06-D3(BJ)": 0.3, "rev-vdW-DF2": 0.28, "RPBE": 0.13, "ωB97M-V on a cluster": 0.28}, "agreement": "The slab's 3 methods with dispersion span 0.03 eV, or 11% of r²SCAN+rVV10's value.", "zero_point_term_to_add_eV": {"r²SCAN+rVV10": -0.04}}, {"quantity": "adsorption energy", "definition": "The energy of intermediate 1 less that of the reactants apart. It's negative where the gas binds, before it reacts. Only places near the reacting sites were searched.", "eV": {"r²SCAN+rVV10": -0.07, "CCSD(T) on a cluster": -0.02, "HSE06-D3(BJ)": -0.02, "rev-vdW-DF2": -0.07, "RPBE": 0.07, "ωB97M-V on a cluster": 0.01}, "agreement": "The slab's 3 methods with dispersion agree on the sign, and span 0.05 eV. RPBE, without dispersion, has the opposite sign to r²SCAN+rVV10.", "zero_point_term_to_add_eV": {"r²SCAN+rVV10": 0.03}}, {"quantity": "reaction energy", "definition": "The energy of the products apart less that of the reactants apart. It's negative where the step releases energy. The surface after was relaxed from this path's end, and may not be in its lowest form.", "eV": {"r²SCAN+rVV10": -0.9, "CCSD(T) on a cluster": -0.91, "HSE06-D3(BJ)": -0.84, "rev-vdW-DF2": -1.05, "RPBE": -1.26, "ωB97M-V on a cluster": -0.9}, "agreement": "The slab's 3 methods with dispersion agree on the sign, and span 0.21 eV, or 23% of r²SCAN+rVV10's value. RPBE, without dispersion, has the same sign as r²SCAN+rVV10.", "zero_point_term_to_add_eV": {"r²SCAN+rVV10": 0.14}}, {"quantity": "reaction energy before anything leaves", "definition": "The energy of the path's end less that of the reactants apart.", "eV": {"r²SCAN+rVV10": -1.17, "CCSD(T) on a cluster": -1.17, "HSE06-D3(BJ)": -1.13, "rev-vdW-DF2": -1.34, "RPBE": -1.26, "ωB97M-V on a cluster": -1.18}, "agreement": "The slab's 3 methods with dispersion agree on the sign, and span 0.21 eV, or 18% of r²SCAN+rVV10's value. RPBE, without dispersion, has the same sign as r²SCAN+rVV10.", "zero_point_term_to_add_eV": {"r²SCAN+rVV10": 0.18}}, {"quantity": "desorption energy of what leaves", "definition": "The energy of the products apart less that of the path's end. It includes the surface's relaxation afterwards, and no barrier to it was searched for.", "eV": {"r²SCAN+rVV10": 0.27, "CCSD(T) on a cluster": 0.26, "HSE06-D3(BJ)": 0.3, "rev-vdW-DF2": 0.28, "RPBE": 0.0, "ωB97M-V on a cluster": 0.28}, "agreement": "The slab's 3 methods with dispersion agree on the sign, and span 0.03 eV, or 11% of r²SCAN+rVV10's value.", "zero_point_term_to_add_eV": {"r²SCAN+rVV10": -0.04}}], "rate_constants": {"about": "log₁₀ of rates in s⁻¹ over one saddle at one site, by harmonic transition-state theory. Each takes its method's energies, and r²SCAN+rVV10's quantum vibrations of the atoms that the zero-point terms cover, with those under 50 cm⁻¹ raised to that. The spread is that of the methods with dispersion. It isn't the whole error, since tunnelling, other paths, anharmonic motion and the other atoms' entropy are left out. None is given where a barrier is too low for the theory, or from a molecule that the method binds by under 3kT. They haven't been checked against measurements, and aren't rates of growth or etching.", "tables": [{"of": "From the gas over the saddle. It's for a free site and an ideal gas at 1 Torr, and holds while adsorbed molecules mostly desorb again. None is given where they would mostly fill the site.", "rates": [{"celsius": 400, "log10_per_second": {"r²SCAN+rVV10": null, "CCSD(T) on a cluster": 4.3, "HSE06-D3(BJ)": 5.0, "rev-vdW-DF2": null, "RPBE": 5.0, "ωB97M-V on a cluster": 4.0}}, {"celsius": 600, "log10_per_second": {"r²SCAN+rVV10": null, "CCSD(T) on a cluster": 4.8, "HSE06-D3(BJ)": 5.3, "rev-vdW-DF2": null, "RPBE": 5.3, "ωB97M-V on a cluster": 4.5}}, {"celsius": 800, "log10_per_second": {"r²SCAN+rVV10": null, "CCSD(T) on a cluster": 5.1, "HSE06-D3(BJ)": 5.5, "rev-vdW-DF2": null, "RPBE": 5.5, "ωB97M-V on a cluster": 4.9}}, {"celsius": 1000, "log10_per_second": {"r²SCAN+rVV10": null, "CCSD(T) on a cluster": 5.3, "HSE06-D3(BJ)": null, "rev-vdW-DF2": null, "RPBE": null, "ωB97M-V on a cluster": 5.1}}]}, {"of": "Backwards from the path's end over the saddle. The molecule can desorb instead, so this doesn't rank gases by how readily they react.", "rates": [{"celsius": 400, "log10_per_second": {"r²SCAN+rVV10": 5.5, "CCSD(T) on a cluster": 3.8, "HSE06-D3(BJ)": 4.8, "rev-vdW-DF2": 4.6, "RPBE": null, "ωB97M-V on a cluster": 3.4}, "spread_in_decades": 2.1}, {"celsius": 600, "log10_per_second": {"r²SCAN+rVV10": 7.3, "CCSD(T) on a cluster": null, "HSE06-D3(BJ)": 6.8, "rev-vdW-DF2": 6.6, "RPBE": null, "ωB97M-V on a cluster": 5.7}}]}]}, "notes": ["Where two minima follow each other on the path, the saddle between them wasn't located. They can differ in conformation or in bonding.", "In the potential, 10 of the 12 paths that were found reached the product with no saddle."], "states": {"about": "All of these are r²SCAN+rVV10's, unless a key names another method. An atom's number is its place in the cell, and a bonded neighbour is any atom within about 1.3 times the sum of the covalent radii, which at a saddle can be a mere contact. Energies count from the surface before the step, with any arriving gas far away. An imaginary wavenumber is from DFT's curvature along a direction that the optimiser's model gave, so its size is a lower limit. Stiff vibrations are the harmonic ones above 1300 cm⁻¹, of the atoms around the reacting bonds alone. Bader's charges are left out where their basins were doubtful, and on a slab with covalent bonds between like atoms, where their signs can mislead. Löwdin's are on another scale, and are too positive by the electrons that their orbitals miss, as their mean shows. Atoms' moments are Hirshfeld's. A slab's gap and edges are those of the whole thin slab at its k-points, surface states and underside included, so they aren't the material's own. Those points omit Γ, so they can overstate even the slab's gap, and serve only to compare states. Where a molecule has no bound empty level, its LUMO is a state of its box. The dipole is the whole cell's, and is positive where its positive end is on top.", "in_order": [{"state": "the surface before the step", "is": "a minimum", "lengths_Å": {"Ge11–Cl159": 2.16}, "bonded_neighbours_Å": {"Ge11": "Cl159 2.16, Si23 2.40, Si27 2.40, Ge12 2.50", "Cl159": "Ge11 2.16"}, "loewdin_charges_e": {"Ge11": 0.28, "Cl159": -0.21, "mean of all atoms": 0.04}, "gap_eV": {"r²SCAN+rVV10": 1.85, "HSE06-D3(BJ)": 2.32}, "band_edges_from_the_vacuum_eV": {"r²SCAN+rVV10": {"highest_filled": -6.45, "lowest_empty": -4.6}, "HSE06-D3(BJ)": {"highest_filled": -6.78, "lowest_empty": -4.47}}, "dipole_e_Å": -1.29}, {"state": "the arriving gas", "is": "an atom of H", "bonded_neighbours_Å": {"H161": "none"}, "loewdin_charges_e": {"H161": 0.0, "mean of all atoms": 0.0}, "moments_muB": {"molecule": 1.0, "H161": 1.0}}, {"state": "the path's start", "is": "a minimum", "energy_eV": -0.01, "lengths_Å": {"H161–Cl159": 4.58, "Ge11–Cl159": 2.16}}, {"state": "intermediate 1", "is": "a minimum", "energy_eV": -0.07, "lengths_Å": {"H161–Cl159": 2.98, "Ge11–Cl159": 2.16}, "bonded_neighbours_Å": {"Ge11": "Cl159 2.16, Si23 2.40, Si27 2.40, Ge12 2.50", "Cl159": "Ge11 2.16", "H161": "none"}, "loewdin_charges_e": {"Ge11": 0.27, "Cl159": -0.21, "H161": -0.01, "mean of all atoms": 0.04}, "moments_muB": {"cell": 1.0, "H161": 0.9}, "gap_eV": {"r²SCAN+rVV10": 1.85, "HSE06-D3(BJ)": 2.32}, "dipole_e_Å": -1.31}, {"state": "the saddle", "is": "a saddle", "energy_eV": 0.0, "lengths_Å": {"H161–Cl159": 1.94, "Ge11–Cl159": 2.22}, "angles_deg": {"Ge11–Cl159–H161": 174}, "imaginary_wavenumber_per_cm": 428, "bonded_neighbours_Å": {"Ge11": "Cl159 2.22, Si23 2.39, Si27 2.39, Ge12 2.50", "Cl159": "Ge11 2.22", "H161": "none"}, "loewdin_charges_e": {"Ge11": 0.23, "Cl159": -0.18, "H161": 0.02, "mean of all atoms": 0.04}, "moments_muB": {"cell": 1.0, "H161": 0.7}, "gap_eV": {"r²SCAN+rVV10": 1.84, "HSE06-D3(BJ)": 2.31}, "dipole_e_Å": -1.29}, {"state": "intermediate 2", "is": "a minimum", "energy_eV": -1.1, "lengths_Å": {"H161–Cl159": 1.29, "Ge11–Cl159": 3.39}, "stiff_vibrations_per_cm": [2854], "bonded_neighbours_Å": {"Ge11": "Si27 2.40, Si23 2.40, Ge12 2.51", "Cl159": "H161 1.29", "H161": "Cl159 1.29"}, "loewdin_charges_e": {"Ge11": 0.02, "Cl159": -0.15, "H161": 0.26, "mean of all atoms": 0.04}, "moments_muB": {"cell": 1.0, "Ge11": 0.49}, "gap_eV": {"r²SCAN+rVV10": 0.93, "HSE06-D3(BJ)": 1.29}, "dipole_e_Å": -1.22}, {"state": "the path's end", "is": "a minimum", "energy_eV": -1.17, "lengths_Å": {"H161–Cl159": 1.3, "Ge11–Cl159": 3.28}, "stiff_vibrations_per_cm": [2703], "bonded_neighbours_Å": {"Ge11": "Si27 2.40, Si23 2.40, Ge12 2.51", "Cl159": "H161 1.30", "H161": "Cl159 1.30"}, "loewdin_charges_e": {"Ge11": 0.03, "Cl159": -0.16, "H161": 0.25, "mean of all atoms": 0.04}, "moments_muB": {"cell": 1.0, "Ge11": 0.49}, "gap_eV": {"r²SCAN+rVV10": 0.92, "HSE06-D3(BJ)": 1.28}, "dipole_e_Å": -1.21}, {"state": "the surface after the step", "is": "a minimum", "bonded_neighbours_Å": {"Ge11": "Si27 2.40, Si23 2.40, Ge12 2.51"}, "loewdin_charges_e": {"Ge11": 0.03, "mean of all atoms": 0.04}, "moments_muB": {"cell": 1.0, "Ge11": 0.55}, "gap_eV": {"r²SCAN+rVV10": 1.01, "HSE06-D3(BJ)": 1.38}, "band_edges_from_the_vacuum_eV": {"r²SCAN+rVV10": {"highest_filled": -6.19, "lowest_empty": -5.18}, "HSE06-D3(BJ)": {"highest_filled": -6.44, "lowest_empty": -5.06}}, "dipole_e_Å": -1.2}, {"state": "the leaving gas", "is": "a molecule of HCl", "lengths_Å": {"H161–Cl159": 1.28}, "stiff_vibrations_per_cm": [2970], "bonded_neighbours_Å": {"Cl159": "H161 1.28", "H161": "Cl159 1.28"}, "loewdin_charges_e": {"Cl159": -0.19, "H161": 0.28, "mean of all atoms": 0.05}, "homo_lumo_gap_eV": {"r²SCAN+rVV10": 7.77, "HSE06-D3(BJ)": 8.29}}]}, "structures": {"about": "Positions in Å of the reacting groups and the atoms that hold them, with the vacuum along +z. The slab is periodic in its plane, so two bonded atoms may be printed a cell apart. The minima and saddles are r²SCAN+rVV10's.", "the path's start": "Ge11 8.36 7.69 15.00; Ge12 10.86 7.69 15.00; Si23 7.77 5.72 13.77; Si27 7.77 9.65 13.77; Cl159 7.61 7.69 17.03; H161 5.80 7.71 21.24", "the saddle": "Ge11 8.36 7.69 14.99; Ge12 10.86 7.69 15.00; Si23 7.77 5.72 13.76; Si27 7.77 9.65 13.76; Cl159 7.56 7.68 17.06; H161 6.67 7.63 18.79", "the path's end": "Ge11 8.31 7.69 15.07; Ge12 10.82 7.69 14.98; Si23 7.77 5.74 13.77; Si27 7.77 9.63 13.76; Cl159 8.38 7.54 18.34; H161 9.65 7.57 18.06"}, "run_times": ["relaxations with the learned potential PET-MAD and D3(BJ) (160 atoms): 29 s on 8 vCPUs (AMD EPYC).", "search for the step's paths with the learned potential PET-MAD and D3(BJ) (161 atoms): 1,283 s on 16 vCPUs (AMD EPYC).", "r²SCAN+rVV10 relaxation in our DFT code, with the learned potential PET-MAD choosing the steps, 3 runs (159 to 161 atoms): 53 to 436 s each on 16 vCPUs (AMD EPYC).", "r²SCAN+rVV10 single point in our DFT code, with a search for lower electronic states, 8 runs (159 to 161 atoms): 174 to 409 s each on 16 vCPUs (AMD EPYC).", "r²SCAN+rVV10 relaxation of a molecule in our DFT code, with the learned potential PET-MAD choosing the steps, 2 runs (1 to 2 atoms): 25 to 35 s each on 8 vCPUs (AMD EPYC).", "r²SCAN+rVV10 single point of a molecule in our DFT code, with a search for lower electronic states, 2 runs (1 to 2 atoms): 26 to 34 s each on 8 vCPUs (AMD EPYC).", "r²SCAN+rVV10 search for saddles and their ends in our DFT code, with the learned potential PET-MAD choosing the steps (161 atoms): 16,745 s on 16 vCPUs (AMD EPYC).", "rev-vdW-DF2 single point of a molecule in our DFT code, with a search for lower electronic states, 2 runs (1 to 2 atoms): 10 to 25 s each on 8 vCPUs (AMD EPYC, Intel Xeon).", "RPBE single point of a molecule in our DFT code, with a search for lower electronic states, 2 runs (1 to 2 atoms): 7 to 15 s each on 8 vCPUs (AMD EPYC, Intel Xeon).", "HSE06-D3(BJ) single point of a molecule in our DFT code, with a search for lower electronic states, 2 runs (1 to 2 atoms): 8 to 17 s each on 8 vCPUs (AMD EPYC).", "rev-vdW-DF2 single point in our DFT code, with a search for lower electronic states (160 atoms): 111 s on 16 vCPUs (AMD EPYC).", "RPBE single point in our DFT code, with a search for lower electronic states (160 atoms): 87 s on 16 vCPUs (AMD EPYC).", "HSE06-D3(BJ) single point in our DFT code, with a search for lower electronic states (160 atoms): 21 s on one H200.", "rev-vdW-DF2 single points on 5 structures in our DFT code, with a search for lower electronic states (161 atoms): 749 s on 16 vCPUs (AMD EPYC).", "RPBE single points on 5 structures in our DFT code, with a search for lower electronic states (161 atoms): 737 s on 16 vCPUs (AMD EPYC).", "HSE06-D3(BJ) single points on 5 structures in our DFT code, with a search for lower electronic states (161 atoms): 98 s on one H200.", "r²SCAN+rVV10 force constants by finite differences in our DFT code, 6 runs (159 to 161 atoms): 524 to 1,759 s each on 16 vCPUs (AMD EPYC).", "r²SCAN+rVV10 force constants by finite differences in our DFT code, 2 runs (1 to 2 atoms): 24 to 37 s each on 8 vCPUs (AMD EPYC).", "single points of a molecule or a capped cluster in HSE06-D3(BJ), ωB97M-V, r²SCAN+rVV10, in a triple-zeta basis, in our DFT code, 8 runs (1 to 15 atoms): 3 to 26 s each on 8 vCPUs (AMD EPYC).", "CCSD(T) of a molecule or a capped cluster in a triple-zeta basis, with MP2 in a quadruple-zeta one, in our DFT code, 6 runs (13 to 15 atoms): 53 to 165 s each on 16 vCPUs (AMD EPYC, Intel Xeon).", "CCSD(T) of a molecule or a capped cluster in a triple-zeta basis, with MP2 in a quadruple-zeta one, in our DFT code, 2 runs (1 to 2 atoms): 2 to 8 s each on 8 vCPUs (AMD EPYC)."]}